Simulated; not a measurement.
{"formula": "TaSb3O8", "space_group": "Pc", "property": "infrared spectrum", "method": {"name": "r²SCAN, from the harmonic vibrations at Γ and the Born charges", "program": "dft", "known_error": "In our tests of r²SCAN on 200 measured infrared and Raman lines of 41 crystals, half of the frequencies were within 1.6% and nine in ten within 7%, soft ones worst, but no intensity was compared with a measurement."}, "notes": ["By symmetry, the optical modes are 34A′ + 35A″, seen in both Raman and infrared spectra.", "Only a few kinds of bond are examined in naming a mode's motion, so it may also stretch others.", "The lines are at their harmonic, transverse frequencies. Stability away from Γ wasn't calculated. Intensities are areas, averaged over directions and for a mole of the formula as it's written. A relative one has the largest as 100. Brackets give the direction of the field that is absorbed. Only the main shares of the kinetic energy are given.", "The values leave out spin–orbit coupling.", "The remaining notes are on the crystal's structure and ground state.", "The gap in r²SCAN is typically 20 to 30% too narrow, by our tests."], "caution": "Some of these results are doubtful; see the notes after them.", "values": {"infrared_active_lines": 69, "strongest_line_cm-1": 310, "its_intensity_km_per_mol": 1487, "total_intensity_km_per_mol": 15545, "highest_polar_longitudinal_frequency_cm-1": 883, "lines": [{"frequency_cm-1": 48, "symmetry": "A″ (∥ b)", "relative_intensity": 0, "raman_active": true, "kinetic_energy": "Sb 62%, Ta 24%"}, {"frequency_cm-1": 53, "symmetry": "A′ (⊥ b)", "relative_intensity": 13, "raman_active": true, "kinetic_energy": "Sb 71%, O 16%"}, {"frequency_cm-1": 71, "symmetry": "A′ (⊥ b)", "relative_intensity": 1, "raman_active": true, "kinetic_energy": "Sb 75%, Ta 19%"}, {"frequency_cm-1": 80, "symmetry": "A′ (⊥ b)", "relative_intensity": 2, "raman_active": true, "kinetic_energy": "Sb 64%, Ta 23%"}, {"frequency_cm-1": 90, "symmetry": "A″ (∥ b)", "relative_intensity": 3, "raman_active": true, "kinetic_energy": "Sb 61%, O 21%, Ta 18%"}, {"frequency_cm-1": 93, "symmetry": "A″ (∥ b)", "relative_intensity": 0, "raman_active": true, "kinetic_energy": "Sb 63%, Ta 29%"}, {"frequency_cm-1": 103, "symmetry": "A″ (∥ b)", "relative_intensity": 0, "raman_active": true, "kinetic_energy": "Sb 80%"}, {"frequency_cm-1": 109, "symmetry": "A′ (⊥ b)", "relative_intensity": 35, "raman_active": true, "kinetic_energy": "Sb 58%, O 32%"}, {"frequency_cm-1": 112, "symmetry": "A″ (∥ b)", "relative_intensity": 0, "raman_active": true, "kinetic_energy": "O 81%"}, {"frequency_cm-1": 120, "symmetry": "A′ (⊥ b)", "relative_intensity": 0, "raman_active": true, "kinetic_energy": "O 70%, Sb 23%"}, {"frequency_cm-1": 122, "symmetry": "A″ (∥ b)", "relative_intensity": 0, "raman_active": true, "kinetic_energy": "Ta 56%, Sb 33%"}, {"frequency_cm-1": 134, "symmetry": "A″ (∥ b)", "relative_intensity": 0, "raman_active": true, "kinetic_energy": "Sb 89%"}, {"frequency_cm-1": 143, "symmetry": "A′ (⊥ b)", "relative_intensity": 63, "raman_active": true, "kinetic_energy": "O 39%, Sb 36%, Ta 25%"}, {"frequency_cm-1": 171, "symmetry": "A″ (∥ b)", "relative_intensity": 5, "raman_active": true, "kinetic_energy": "Sb 66%, O 29%"}, {"frequency_cm-1": 181, "symmetry": "A′ (⊥ b)", "relative_intensity": 2, "raman_active": true, "kinetic_energy": "Sb 62%, O 20%, Ta 17%"}, {"frequency_cm-1": 186, "symmetry": "A″ (∥ b)", "relative_intensity": 11, "raman_active": true, "kinetic_energy": "Sb 47%, O 37%, Ta 16%"}, {"frequency_cm-1": 195, "symmetry": "A′ (⊥ b)", "relative_intensity": 0, "raman_active": true, "kinetic_energy": "Sb 67%, Ta 21%"}, {"frequency_cm-1": 198, "symmetry": "A′ (⊥ b)", "relative_intensity": 2, "raman_active": true, "kinetic_energy": "Sb 74%, O 17%"}, {"frequency_cm-1": 207, "symmetry": "A′ (⊥ b)", "relative_intensity": 40, "raman_active": true, "kinetic_energy": "O 66%, Sb 18%, Ta 16%"}, {"frequency_cm-1": 208, "symmetry": "A″ (∥ b)", "relative_intensity": 18, "raman_active": true, "kinetic_energy": "O 60%, Sb 35%"}, {"frequency_cm-1": 211, "symmetry": "A″ (∥ b)", "relative_intensity": 11, "raman_active": true, "kinetic_energy": "O 72%, Sb 20%"}, {"frequency_cm-1": 226, "symmetry": "A′ (⊥ b)", "relative_intensity": 3, "raman_active": true, "kinetic_energy": "O 58%, Ta 22%, Sb 20%"}, {"frequency_cm-1": 229, "symmetry": "A″ (∥ b)", "relative_intensity": 0, "raman_active": true, "kinetic_energy": "O 51%, Sb 38%"}, {"frequency_cm-1": 234, "symmetry": "A′ (⊥ b)", "relative_intensity": 32, "raman_active": true, "kinetic_energy": "O 82%"}, {"frequency_cm-1": 244, "symmetry": "A″ (∥ b)", "relative_intensity": 13, "raman_active": true, "kinetic_energy": "O 49%, Sb 29%, Ta 22%"}, {"frequency_cm-1": 246, "symmetry": "A′ (⊥ b)", "relative_intensity": 4, "raman_active": true, "kinetic_energy": "O 88%"}, {"frequency_cm-1": 248, "symmetry": "A″ (∥ b)", "relative_intensity": 17, "raman_active": true, "kinetic_energy": "O 58%, Sb 31%"}, {"frequency_cm-1": 256, "symmetry": "A″ (∥ b)", "relative_intensity": 20, "raman_active": true, "kinetic_energy": "O 59%, Sb 28%"}, {"frequency_cm-1": 260, "symmetry": "A′ (⊥ b)", "relative_intensity": 12, "raman_active": true, "kinetic_energy": "O 71%, Sb 20%"}, {"frequency_cm-1": 264, "symmetry": "A′ (⊥ b)", "relative_intensity": 0, "raman_active": true, "kinetic_energy": "O 75%, Sb 22%"}, {"frequency_cm-1": 271, "symmetry": "A′ (⊥ b)", "relative_intensity": 19, "raman_active": true, "kinetic_energy": "O 53%, Sb 39%"}, {"frequency_cm-1": 279, "symmetry": "A″ (∥ b)", "relative_intensity": 1, "raman_active": true, "kinetic_energy": "O 77%, Sb 22%"}, {"frequency_cm-1": 287, "symmetry": "A″ (∥ b)", "relative_intensity": 13, "raman_active": true, "kinetic_energy": "O 70%, Sb 22%"}, {"frequency_cm-1": 297, "symmetry": "A′ (⊥ b)", "relative_intensity": 2, "raman_active": true, "kinetic_energy": "O 95%"}, {"frequency_cm-1": 310, "symmetry": "A″ (∥ b)", "relative_intensity": 100, "raman_active": true, "kinetic_energy": "O 67%, Sb 25%", "motion": "stretches Sb–O"}, {"frequency_cm-1": 323, "symmetry": "A′ (⊥ b)", "relative_intensity": 35, "raman_active": true, "kinetic_energy": "O 74%, Sb 18%", "motion": "stretches Sb–O"}, {"frequency_cm-1": 329, "symmetry": "A″ (∥ b)", "relative_intensity": 0, "raman_active": true, "kinetic_energy": "O 89%"}, {"frequency_cm-1": 346, "symmetry": "A″ (∥ b)", "relative_intensity": 0, "raman_active": true, "kinetic_energy": "O 95%"}, {"frequency_cm-1": 347, "symmetry": "A′ (⊥ b)", "relative_intensity": 46, "raman_active": true, "kinetic_energy": "O 77%, Sb 18%"}, {"frequency_cm-1": 370, "symmetry": "A″ (∥ b)", "relative_intensity": 1, "raman_active": true, "kinetic_energy": "O 76%, Sb 19%"}, {"frequency_cm-1": 371, "symmetry": "A′ (⊥ b)", "relative_intensity": 31, "raman_active": true, "kinetic_energy": "O 71%, Sb 19%"}, {"frequency_cm-1": 387, "symmetry": "A′ (⊥ b)", "relative_intensity": 52, "raman_active": true, "kinetic_energy": "O 85%"}, {"frequency_cm-1": 390, "symmetry": "A′ (⊥ b)", "relative_intensity": 17, "raman_active": true, "kinetic_energy": "O 74%, Sb 21%"}, {"frequency_cm-1": 414, "symmetry": "A″ (∥ b)", "relative_intensity": 18, "raman_active": true, "kinetic_energy": "O 98%"}, {"frequency_cm-1": 420, "symmetry": "A′ (⊥ b)", "relative_intensity": 0, "raman_active": true, "kinetic_energy": "O 99%"}, {"frequency_cm-1": 428, "symmetry": "A″ (∥ b)", "relative_intensity": 0, "raman_active": true, "kinetic_energy": "O 98%"}, {"frequency_cm-1": 442, "symmetry": "A′ (⊥ b)", "relative_intensity": 4, "raman_active": true, "kinetic_energy": "O 95%", "motion": "stretches Sb–O"}, {"frequency_cm-1": 443, "symmetry": "A″ (∥ b)", "relative_intensity": 6, "raman_active": true, "kinetic_energy": "O 93%", "motion": "stretches Sb–O"}, {"frequency_cm-1": 448, "symmetry": "A″ (∥ b)", "relative_intensity": 3, "raman_active": true, "kinetic_energy": "O 96%", "motion": "stretches Sb–O"}, {"frequency_cm-1": 456, "symmetry": "A′ (⊥ b)", "relative_intensity": 0, "raman_active": true, "kinetic_energy": "O 97%", "motion": "stretches Sb–O"}, {"frequency_cm-1": 469, "symmetry": "A′ (⊥ b)", "relative_intensity": 5, "raman_active": true, "kinetic_energy": "O 98%", "motion": "stretches Sb–O"}, {"frequency_cm-1": 486, "symmetry": "A″ (∥ b)", "relative_intensity": 7, "raman_active": true, "kinetic_energy": "O 87%", "motion": "stretches Sb–O"}, {"frequency_cm-1": 493, "symmetry": "A″ (∥ b)", "relative_intensity": 3, "raman_active": true, "kinetic_energy": "O 91%", "motion": "stretches Sb–O"}, {"frequency_cm-1": 559, "symmetry": "A′ (⊥ b)", "relative_intensity": 86, "raman_active": true, "kinetic_energy": "O 96%", "motion": "stretches Sb–O"}, {"frequency_cm-1": 600, "symmetry": "A″ (∥ b)", "relative_intensity": 3, "raman_active": true, "kinetic_energy": "O 95%", "motion": "stretches Sb–O"}, {"frequency_cm-1": 606, "symmetry": "A′ (⊥ b)", "relative_intensity": 71, "raman_active": true, "kinetic_energy": "O 96%", "motion": "stretches Sb–O"}, {"frequency_cm-1": 630, "symmetry": "A″ (∥ b)", "relative_intensity": 15, "raman_active": true, "kinetic_energy": "O 96%", "motion": "stretches Sb–O"}, {"frequency_cm-1": 633, "symmetry": "A′ (⊥ b)", "relative_intensity": 9, "raman_active": true, "kinetic_energy": "O 97%", "motion": "stretches Sb–O and Ta–O"}, {"frequency_cm-1": 634, "symmetry": "A″ (∥ b)", "relative_intensity": 16, "raman_active": true, "kinetic_energy": "O 98%", "motion": "stretches Sb–O and Ta–O"}, {"frequency_cm-1": 640, "symmetry": "A′ (⊥ b)", "relative_intensity": 38, "raman_active": true, "kinetic_energy": "O 98%", "motion": "stretches Sb–O"}, {"frequency_cm-1": 671, "symmetry": "A″ (∥ b)", "relative_intensity": 84, "raman_active": true, "kinetic_energy": "O 97%", "motion": "stretches Sb–O and Ta–O"}, {"frequency_cm-1": 671, "symmetry": "A′ (⊥ b)", "relative_intensity": 0, "raman_active": true, "kinetic_energy": "O 97%", "motion": "stretches Sb–O and Ta–O"}, {"frequency_cm-1": 686, "symmetry": "A′ (⊥ b)", "relative_intensity": 39, "raman_active": true, "kinetic_energy": "O 96%", "motion": "stretches Sb–O and Ta–O"}, {"frequency_cm-1": 689, "symmetry": "A″ (∥ b)", "relative_intensity": 1, "raman_active": true, "kinetic_energy": "O 97%", "motion": "stretches Sb–O"}, {"frequency_cm-1": 700, "symmetry": "A″ (∥ b)", "relative_intensity": 2, "raman_active": true, "kinetic_energy": "O 95%", "motion": "stretches Sb–O"}, {"frequency_cm-1": 739, "symmetry": "A′ (⊥ b)", "relative_intensity": 3, "raman_active": true, "kinetic_energy": "O 99%", "motion": "stretches Sb–O"}, {"frequency_cm-1": 750, "symmetry": "A″ (∥ b)", "relative_intensity": 0, "raman_active": true, "kinetic_energy": "O 94%", "motion": "stretches Sb–O"}, {"frequency_cm-1": 879, "symmetry": "A″ (∥ b)", "relative_intensity": 0, "raman_active": true, "kinetic_energy": "O 100%", "motion": "stretches Ta–O and Sb–O"}, {"frequency_cm-1": 880, "symmetry": "A′ (⊥ b)", "relative_intensity": 2, "raman_active": true, "kinetic_energy": "O 100%", "motion": "stretches Ta–O and Sb–O"}]}, "structure": {"cell": {"a": 4.896, "b": 5.506, "c": 12.825, "beta": 112.31}, "sites": [["Ta", "2a", 0, 0.1194, 0], ["Sb", "2a", 0.2938, 0.2239, 0.7512], ["Sb", "2a", 0.5074, 0.381, 0.5032], ["Sb", "2a", 0.7044, 0.2715, 0.2521], ["O", "2a", 0.1712, 0.3921, 0.9554], ["O", "2a", 0.2373, 0.1096, 0.4521], ["O", "2a", 0.3241, 0.0977, 0.1602], ["O", "2a", 0.4965, 0.4011, 0.6617], ["O", "2a", 0.5094, 0.4302, 0.3482], ["O", "2a", 0.6852, 0.0706, 0.8498], ["O", "2a", 0.7634, 0.3321, 0.0568], ["O", "2a", 0.8492, 0.1673, 0.5596]], "relaxed_in": "r²SCAN", "starting_structure": "a calculated one from the Materials Project"}, "ground_state": {"method": "r²SCAN", "program": "dft", "energy_above_hull_meV_per_atom": 0, "magnetic_order": "none"}, "notes_on_the_results": {"notes": ["The second strongest line, at 559 cm⁻¹, is 86% as strong as the strongest, so a small error could make them change places.", "The Born charges, as means over directions and each element's atoms, are 7.29 for Ta, 4.72 for Sb and −2.68 for O. A line's dipole needn't follow from the mean Born charges, since their principal values run from 3.31 to 6.15 for Sb and from −4.89 to −0.96 for O.", "The remaining notes are on the crystal's structure and ground state.", "An estimate puts this formula's other structure higher. It rests on a stored DFT result in the DFT code's r²SCAN+D4, shifted by a fit to the scale of the DFT code's r²SCAN. Only the shift depends on a structure that a learned potential relaxed."]}, "run_times": {"this_property": ["r²SCAN DFPT Γ-point phonons, permittivity and Born charges with their ground state (24 atoms, 32 k-points, further k-points of its own for the field's response): 95 s on 16 vCPUs (Intel Xeon)."]}}